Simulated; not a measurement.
{"formula": "CsSnI3", "space_group": "Pnma", "property": "an insulator's band gap by Slater's half-occupation idea, a semilocal stand-in for GW", "method": {"name": "the DFT-1/2 method, starting from the crystal as relaxed in r²SCAN+rVV10", "program": "VASP 6.6.1; Quantum ESPRESSO 7.5 for the free atoms' tabulated potentials", "run_in": "PBEsol-1/2", "in_general": "Ferreira, Marques and Teles's method (2008) adds to PBEsol the change in an atom's potential on losing half an electron, cut off to give the widest gap. It is self-consistent, without spin–orbit coupling. Quantum ESPRESSO's atomic code gives that change in the potential, and VASP the levels. Our own scripts trim the change, add it to the PAW data, choose the shells and radii, and find the band edges.", "caveats": ["Its base functional and its rule for d shells were kept here partly because the alternatives overshot measured gaps further, and this crystal may have been among those compared.", "Two forms have this group. This is the yellow one, and the black perovskite is calculated apart."]}, "structure": {"cell": {"a": 10.393, "b": 4.711, "c": 17.707}, "sites": [["Cs", "4c", 0.0856, 0.25, 0.1694], ["Sn", "4c", 0.3442, 0.25, 0.9383], ["I", "4c", 0.204, 0.25, 0.791], ["I", "4c", 0.3349, 0.25, 0.4993], ["I", "4c", 0.4678, 0.25, 0.1183]], "relaxed_in": "r²SCAN+rVV10", "starting_structure": "a measured one from the Crystallography Open Database"}, "values": {"band_gap_in_PBEsol-1/2_in_eV": 3.22, "excess_of_the_least_direct_gap_over_the_band_gap_in_PBEsol-1/2_in_eV": 0.04}, "notes_on_the_results": {"notes": ["Band gap in PBEsol-1/2, by VASP, on the structure that r²SCAN+rVV10 gave: 3.22 eV, indirect, from a point near k = (0, 0.17, 0) to a point near k = (0.44, 0, 0). The least direct gap is 3.26 eV, at a point near k = (0.36, 0, 0). Here k is in the reciprocal axes of the conventional cell.", "In plain PBEsol, the valence top's projection on the atoms' orbitals is 71% I p and 27% Sn s. Half an electron was taken from each of I 5p and Sn 5s.", "The radii were scanned on a coarser k-mesh, where plain PBEsol gives a gap of 1.98 eV. Each shell was scanned with the other kept shells corrected. With I 5p's potential cut off at 1.84, 2.15 and 2.51 Å, the gap is 3.09, 3.22 and 3.05 eV, against 2.09 without it, so 2.12 Å was taken, at the peak of a curve through those. With Sn 5s's potential cut off at 0.92, 1.07 and 1.26 Å, the gap is 3.20, 3.22 and 3.19 eV, against 3.08 without it, so 1.06 Å was taken, at the peak of a curve through those.", "With the correction, the projection is 67% I p and 31% Sn s at the valence top, and 75% Sn p and 10% I s at the conduction bottom.", "Band gap in r²SCAN+rVV10 itself, by our DFT code in the ground state: 2.30 eV, indirect, from a point near k = (0, 0.17, 0) to a point near k = (0.46, 0, 0)."]}, "run_times": {"this_calculation": ["VASP, PBEsol-1/2 ground state and band-edge search, with the coarser runs that choose the correction (20 atoms, 12 k-points): 46 min on 16 vCPUs (AMD EPYC)."]}}